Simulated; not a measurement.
{"property": "adsorption energy", "adsorbate": "MoCl5", "adsorbate_name": "molybdenum pentachloride", "adsorbate_formula": "Cl5Mo", "surface": "bare Cu(100)", "series": ["Adsorption of compounds of Mo on bare Cu(100), changing the ligands", "Adsorption of the compounds MCl5 on bare Cu(100), changing the central atom M"], "definition": "The energy of the slab with one adsorbate, less those of the relaxed clean slab and the free adsorbate, so that a negative one means binding. It has no zero-point, thermal or spin–orbit term.", "method": "Plane-wave PAW DFT, with a dipole correction and Gaussian smearing of 0.2 eV, extrapolated to none. r²SCAN+rVV10 relaxed the slabs at a cutoff of 570 eV with a shifted 2×2 mesh, and their energies are single points with a shifted 4×4 mesh. rev-vdW-DF2 and vdW-DF2 each relaxed the lowest structure and its references again, with no search of its own (so a looser form may be lower in it) and with the slab scaled to its own lattice, at 510 eV (570 for vdW-DF2). The free adsorbate is in a box, at Γ with 0.01 eV of smearing. The DFT code's cutoffs are the middle of a smooth edge, and its single points have its search for lower electronic states. Its runs with the adsorbate are spin-polarised, with a free moment.", "slab": "The slab was cut from the bulk crystal, with 4 atomic layers. The lowest 2 are held at the bulk's places. Its cell has 64 Cu, and one adsorbate on one side, which is 0.99 per nm².", "search": "The learned potential PET-MAD with D3 and another learned potential proposed poses from 208 starts and 48 further moves. DFT took a few steps in 10 trials, and went on to relax 4. The search was for the whole molecule, and didn't look for its reactions, whose products may lie much lower. Starts were put in contact, so a barrier may lie between the gas and a structure here.", "known_errors": "Against 16 measured energies of NH₃ and small organic molecules on Cu, Ag, Au and Pt, r²SCAN+rVV10 failed our check. It missed them by 0.22 eV on average (31% of their mean), always binding too strongly, and changes between like cases by 0.22 eV (42%). The other methods' errors in the energies were 11% in rev-vdW-DF2, 34% in vdW-DF2 and 55% in RPBE (4 cases). None of those adsorbates had Cl or Mo. Against the RPA on its own structures, on Cu, Ru, Mo and TiN, r²SCAN+rVV10 bound molecules more strongly by 0.42 eV on average (44%, in 38 cases), and atoms and radicals by 0.45 eV (12%, in 17). rev-vdW-DF2 did so by 21% and 13%. In 70 random cases, two searches that were at least as thorough as this one differed by over 0.05 eV in five (by up to 1.2 eV, or about 50%), and in a sixth only one of them found a minimum with the molecule whole. So a lower structure is missed in a few per cent or more. In 25 cases, 1.3 to 2 times the area moved the energy by 0.02 eV on average (1%), and 0.19 at most. On ten metallic faces two more held layers moved CO's and O's energies by 0.06 eV on average (2%), and by 0.13 at most.", "adsorption_energy_eV": {"r²SCAN+rVV10": -4.44, "rev-vdW-DF2": -3.24, "vdW-DF2": -2.35}, "agreement": "The 3 functionals agree on the sign. They span 2.09 eV, or 47% of r²SCAN+rVV10's value.", "log10_of_the_desorption_rate_per_s": {"about": "Only an estimate, which takes the binding energy for the barrier. Its prefactor of 1e16 per second is assumed, and could be off by two or three powers of ten. Each 0.1 eV of error in the energy is about another, and r²SCAN+rVV10 mostly binds too strongly, so the true rate is probably higher, and may lie outside the range. A reaction may come first.", "150 °C": {"r²SCAN+rVV10": -37, "range_over_the_functionals": [-37, -12]}, "300 °C": {"r²SCAN+rVV10": -23, "range_over_the_functionals": [-23, -5]}}, "in_r²SCAN+rVV10": {"geometry": {"about": "A bond here is a distance within 0.4 Å of the sum of two covalent radii, or 0.3 Å with H.", "binding": "Its Mo is bonded to 4 Cu of the surface; 2 of its Cl are each bonded to 1 Cu of the surface; 2 of its Cl are each bonded to 2 Cu of the surface.", "bonds_to_the_surface": {"adsorbate Mo (which had bonds to 5 Cl) to surface Cu": {"ang": [2.74, 2.75, 3.02, 3.03], "bond_index_ICOBI": [0.17, 0.16, 0.1, 0.09]}, "adsorbate Cl (which had bonds to 1 Mo) to surface Cu": {"ang": [2.28, 2.28, 2.33, 2.34, 2.5, 2.51], "bond_index_ICOBI": [0.19, 0.19, 0.15, 0.15, 0.12, 0.12]}}, "height_of_its_lowest_Cl_over_the_outermost_Cu_ang": 2.01, "its_most_changed_bonds_free_and_adsorbed_ang": {"Mo–Cl": [[2.235, 2.536], [2.306, 2.537], [2.222, 2.44], [2.307, 2.436]]}, "largest_move_in_the_slab_but_for_H_ang": {"Cu": 0.12}, "shortest_distance_to_its_periodic_images_ang": 6.52}, "parts_of_the_energy_eV": {"straining_the_slab": 0.12, "straining_the_adsorbate": 1.95, "joining_the_two_in_those_shapes": -6.51}, "rVV10's_term_within_the_whole_eV": -0.76, "bader_charges_e": {"net_on_the_adsorbate's_atoms": -1.25, "at_its_closest_bonds_before_and_after": {"adsorbate Cl (which had bonds to 1 Mo)": [-0.46, -0.56], "adsorbate Mo (which had bonds to 5 Cl)": [2.08, 1.5], "surface Cu": [-0.02, 0.08]}}, "dipole_of_the_free_adsorbate_debye": 0.6, "work_function_clean_and_covered_eV": [4.66, 5.81], "d_band_centre_of_the_clean_site_from_the_fermi_level_eV": {"Cu": -2.5}, "moments_muB": {"free_adsorbate": 1.0, "clean_slab": 0.0, "slab_with_the_adsorbate": 2.88, "of_which_on_the_adsorbate_by_hirshfeld": 2.67}, "vibrations": {"about": "Harmonic and unscaled. The slab is fixed but for atoms bonded to the adsorbate (unless 6.5 or more times as heavy as their partner), so some modes are partly the slab's. The zero-point change is with all of it fixed. The adsorbed list has only modes with over 12% of their kinetic energy on the adsorbate, so it may lack the Cu–Mo stretching against the surface, in which mostly the slab's lighter atom moves. Modes against the surface are rough, and those under 100 cm⁻¹ aren't listed.", "free_per_cm": [442, 415, 394, 383, 321, 184, 177, 175, 147, 123], "adsorbed_per_cm": [372, 284, 283, 255, 248, 234, 225, 208, 196, 183, 176, 176, 159, 158, 150, 148, 136, 133, 131, 131, 129, 126, 113, 113, 107, 106, 104], "change_of_zero_point_energy_on_adsorption_eV": 0.0}, "other_relaxed_structures": [{"binding": "Its Mo is bonded to 1 Cu of the surface; 4 of its Cl are each bonded to 2 Cu of the surface.", "closest_bonds": ["adsorbate Mo (which had bonds to 5 Cl) to surface Cu, 2.51 Å", "adsorbate Cl (which had bonds to 1 Mo) to surface Cu, 2.35 Å"], "energy_from_the_same_zero_eV": -4.4}, {"binding": "Its Mo is bonded to 2 Cu of the surface; 4 of its Cl are each bonded to 2 Cu of the surface.", "closest_bonds": ["adsorbate Mo (which had bonds to 5 Cl) to surface Cu, 2.66 Å", "adsorbate Mo (which had bonds to 5 Cl) to surface Cu, 2.66 Å"], "energy_from_the_same_zero_eV": -4.36}], "structure": {"about": "In Å, from the slab's nearest atom, with z along the outward normal.", "cell_ang": [[10.07, 0.0, 0.0], [0.0, 10.07, 0.0], [0.0, 0.0, 26.0]], "adsorbate": ["Mo -1.69 1.25 2.16", "Cl -2.00 1.24 4.45", "Cl -3.55 -0.46 1.92", "Cl 0.01 2.99 2.24", "Cl 0.01 -0.50 2.23", "Cl -3.55 2.96 1.93"], "nearest_atoms_of_the_slab": ["Cu 0.00 0.00 0.00", "Cu 0.00 2.54 0.00", "Cu -2.52 2.54 -0.12", "Cu -2.52 -0.01 -0.13", "Cu -5.07 2.55 -0.02", "Cu -5.07 -0.02 -0.03", "Cu -0.02 -2.53 -0.09", "Cu -2.54 -2.54 -0.13", "Cu -0.02 5.07 -0.10", "Cu -2.54 5.07 -0.14", "Cu -5.07 -2.54 -0.14", "Cu -5.07 5.07 -0.14", "Cu 2.52 0.01 -0.12", "Cu 2.52 2.53 -0.12", "Cu -3.80 -1.25 -1.86", "Cu -3.80 3.78 -1.86"]}}, "as_the_other_functionals_relaxed_it": {"rev-vdW-DF2": {"lattice_longer_by_percent": 1.3, "bond_from_its_Mo_to_Cu_ang": 2.75}, "vdW-DF2": {"lattice_longer_by_percent": 5.4, "binding": "4 of its Cl are each bonded to 1 Cu of the surface; its Mo is bonded to 4 Cu of the surface.", "bond_from_its_Cl_to_Cu_ang": 2.39}}, "orbital_levels_from_the_vacuum_eV": {"about": "An empty level within 1.2 eV of the vacuum is left out.", "r²SCAN+rVV10": {"free_adsorbate": {"highest_filled": -6.44, "lowest_empty": -5.95}}}, "runs_below": "They are those on the slab with its adsorbate, and any that ran out of memory. The references' had like inputs, and are left out with their warnings. The first steps were stopped after six on purpose, which the DFT code can call a failure.", "run_times": ["relaxations with a learned potential, and not DFT (70 atoms): 18 s on one shared H100.", "search for poses with the learned potential PET-MAD-S 1.6.0 and D3 (70 atoms): 1,087 s on 16 vCPUs (AMD EPYC).", "r²SCAN+rVV10 first steps from several poses in the DFT code, 3 runs (70 atoms): 708 to 2,492 s each on 8 vCPUs (AMD EPYC, Intel Xeon).", "r²SCAN+rVV10 relaxation (70 atoms): 214 s on 8 vCPUs (Intel Xeon).", "r²SCAN+rVV10 forces at displaced structures, for vibrations, in the DFT code (70 atoms): 7,933 s on 8 vCPUs (AMD EPYC).", "r²SCAN+rVV10 single point, 4 runs (70 atoms): 267 to 914 s each on 32 vCPUs (AMD EPYC, Intel Xeon).", "rev-vdW-DF2 relaxation (70 atoms): 225 s on 8 vCPUs (AMD EPYC).", "rev-vdW-DF2 single point (70 atoms): 162 s on 32 vCPUs (AMD EPYC).", "vdW-DF2 relaxation (70 atoms): 572 s on 8 vCPUs (AMD EPYC).", "vdW-DF2 single point (70 atoms): 231 s on 32 vCPUs (AMD EPYC)."]}